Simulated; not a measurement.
{"formula": "CaFeSbO5", "space_group": "C2/c", "property": "Mössbauer parameters", "of": {"nucleus": "121Sb"}, "method": {"name": "r²SCAN", "program": "dft", "known_error": "In our tests its isomer shifts missed 16 measured ones by 0.5 mm/s on average, and its quadrupole couplings missed 83 measured ones of various elements, three of them Sb's, by 10% in the median."}, "notes": ["Those differ slightly, which adds to the error of any difference between the runs, and can by itself fail a check.", "The parameters are for atoms at rest. Velocities are for the γ ray of 37.13 keV. They are calculated without the U, on the structure and in the magnetic order that r²SCAN+U gave. The coupling is eQVzz, for the ground level's tabulated quadrupole moment Q of −543 mb (Stone, IAEA, INDC(NDS)-0833, 2021).", "The hyperfine field rests on the calculated magnetic order, leaves out its orbital and dipolar parts, and isn't given as a value. At Sb in Pd₂MnSb it was 15% too large (Phys. Rev. C 13, OSTI 7362589).", "The isomer shift is against InSb, from the density at the nucleus by a straight line that is fitted to the measured shifts of 16 sites. In our tests that line put InSb itself at +0.47 mm/s, and not at zero. How well it ranks similar crystals hasn't been tested.", "Spin–orbit coupling is left out, which can move the gradients at and beside Sb. In our tests it moved some heavy elements' by next to nothing, and Bi's in Bi₂Se₃ by over half.", "The gradients are those of the magnetic state, whose order, uneven filling of the orbitals or slight distortion can give a site a gradient or an asymmetry that the structure's symmetry forbids.", "The remaining notes are on the crystal's structure and ground state.", "In our tests on oxides, the gap in r²SCAN with a U missed measured ones by 0.5 eV on average, and was about as often too wide as too narrow.", "r²SCAN+U can choose the wrong magnetic order, or give one to a crystal that really has none."], "values": {"sites": {"Sb": {"isomer_shift_mm_per_s": 8.29, "quadrupole_coupling_mm_per_s": 1.73, "Vzz_1e21_V_per_m2": -3.96, "asymmetry": 0.48, "Vzz_axis": "at 14° to its shortest bond (to O)", "contact_hyperfine_field_T": null}}}, "structure": {"cell": {"a": 6.744, "b": 9.213, "c": 7.348, "beta": 113.82}, "sites": [["Ca", "4e", 0, 0.3315, 0.25], ["Fe", "4e", 0, 0.6838, 0.25], ["Sb", "4a", 0, 0, 0], ["O", "4e", 0, 0.078, 0.25], ["O", "8f", 0.106, 0.1984, 0.6019], ["O", "8f", 0.1929, 0.4495, 0.9229]], "relaxed_in": "r²SCAN+U (U = 2.5 eV on Fe)", "starting_structure": "a calculated one from the Alexandria database"}, "ground_state": {"method": "r²SCAN+U", "program": "dft", "energy_above_hull_meV_per_atom": 42, "magnetic_order": "antiferromagnetic"}, "notes_on_the_results": {"notes": ["At Sb the calculation gives a contact hyperfine field of size 6.2 T.", "By Löwdin's projections, Sb's valence shell holds 0.97 s and 1.76 p electrons, of which the p orbital along the axis of Vzz holds 0.58 electrons, and the two across it 0.59 each on average. These counts move charge from anions to cations, so they compare only between sites with like neighbours, and to about 0.03 electron. In our tests an imbalance of under 0.2 electron followed the gradient poorly. In a few test crystals an s electron was worth about −19 mm/s of shift, and a p electron +1."]}, "run_times": {"this_property": ["r²SCAN single point, 2 runs (32 atoms, spin-polarised): 12 s (24 k-points) and 30 s (90 k-points) on 16 vCPUs (AMD EPYC).", "r²SCAN single point with electric field gradients (32 atoms, 90 k-points, spin-polarised): 28 s on 16 vCPUs (AMD EPYC).", "r²SCAN single point (32 atoms, 90 k-points, spin-polarised): 40 s on 16 vCPUs (AMD EPYC).", "Together these used 29 vCPU-minutes."]}}